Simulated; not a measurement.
{"fragment": "cyclo[CH(SiCl3)CHCHCHCH]", "formula": "SiC5H5Cl3", "face": "ScSi(010)", "about": "Part of a network of reactions for the thermal atomic layer deposition of ScSi on itself. The slab was cut from the crystal at rev-vdW-DF2's lattice (a = 3.975, b = 9.870, c = 3.658 Å), and is 7.6 Å thick, with its lowest 50% of atoms held and Sc and Si outermost. In rev-vdW-DF2 it had the lowest surface energy of 26 endings of 9 low-index faces that aren't polar, each in its smallest cell, at chemical potentials midway between those of the film's equilibria with its two neighbouring solids. In rev-vdW-DF2's tests of this slab with Cl, CO and an adatom, a finer k-mesh than the energies' moved an energy of adsorption by up to 0.01 eV (0.6%), a wider cell (where the site was the same) by 0.007 eV (0.3%), and more held layers by 0.02 eV (1.1%), where the percentages are of those energies' mean size. Its low work function can bring the program's warning of density in the vacuum, but 7.5 Å more vacuum moved the energies of HN(CH₃)₂, CH₃ and Br by at most 0.001 eV (0.1% of their binding).", "method": "Plane-wave PAW DFT. rev-vdW-DF2 made the structures and vibrations, from starts that learned potentials proposed, and r²SCAN+rVV10, optB88-vdW and RPBE are single points on those structures. optB88-vdW is close kin to rev-vdW-DF2, so their agreement shows little, and RPBE has no dispersion, so it binds large fragments too weakly. A star marks what is adsorbed. Each fragment is alone in its cell on a clean face, where a film that grows is crowded and rough. Energies are electronic, with no zero-point energy unless they say so. The slab is Sc32Si32, with its lowest 32 atoms held, in a cell of 1.16 nm² by 27.5 Å, with a dipole correction. Its k-mesh is 2×2 shifted for structures and 3×3 for energies, which are extrapolated from a Gaussian smearing of 0.2 eV. Each energy had a search for lower electronic states. rev-vdW-DF2's also tested for a magnet, and the other methods have spin only where it found one. Free molecules and solids were relaxed in rev-vdW-DF2 too, in cells and meshes of their own, and each method has one cutoff for them and the slab. Atoms count as bonded within 1.22 times the sum of their covalent radii plus 0.1 Å, and hollows of different stacking aren't told apart. Wavenumbers are with the slab held still, so by the reduced mass the stretch of a bond to one of its atoms is too low, by up to about half where that atom is much the lighter.", "search": "The learned potential PET-MAD relaxed 112 starts, which were made by bringing the free molecule down onto the face, so a form that lies behind a barrier isn't among them. It then tried 96 changes to the lowest. Another learned potential relaxed 144 more starts. DFT relaxed 5 of the proposed structures.", "known_errors": ["Against 9 binding energies of H, O and small molecules on Ru, Rh and Ir, derived from measurements, the mean absolute error was 0.33 eV (29% of the mean size) in rev-vdW-DF2, 0.49 (43%) in r²SCAN+rVV10, 0.33 (29%) in optB88-vdW and 0.29 (25%) in RPBE. In rev-vdW-DF2, all of them were too strong. RPBE's error is mostly that of NH₃ and two alkanes, which it binds too weakly or not at all. In rev-vdW-DF2, 7 differences between them of over 0.2 eV (0.61 on average) were 25% off, and 100% had the right sign. So rev-vdW-DF2 missed our pass mark (0.2 eV and 25%, with differences under 50% off and 85% right in sign). Trends between faces are barely tested. No measured case had a halogen, a precursor or a large ligand, or was on Mo or a compound.", "A random 75 early fragments were searched again, about three times as hard and from another seed. In rev-vdW-DF2 that found a state over 0.1 eV lower (3% of a mean formation energy) in 6 of them, by at most 0.8 eV. The larger ones among them had had about 50 to 65 starts on PET-MAD, where later ones have 112."], "first_starts_that_became_something_else_on_PET-MAD": {"[Cl][Si]1([Cl])([Cl])[CH]2[CH][CH][CH][CH]21*": 1}, "adsorption_energy_eV": {"reaction": "cyclo[CH(SiCl3)CHCHCHCH](g) → cyclo[CH(SiCl3)CHCHCHCH]*", "rev-vdW-DF2": -1.88, "r²SCAN+rVV10": -1.86, "optB88-vdW": -1.99, "RPBE": -0.27, "range": "1.72 eV, 115% of their mean size (0.13 eV without RPBE)", "signs": "agree"}, "formation_energy_eV": {"reaction": "3 HCl(g) + SiH4(g) + 5 CH4(g) → cyclo[CH(SiCl3)CHCHCHCH]* + 11 H2(g)", "rev-vdW-DF2": 1.56, "r²SCAN+rVV10": 2.22, "optB88-vdW": 1.32, "RPBE": 4.24, "range": "2.92 eV, 125% of their mean size (0.90 eV without RPBE)", "signs": "agree"}, "desorption": {"about": "Whole, by detailed balance with an ideal gas, assuming that every collision sticks with no barrier, on 15 sites a nm². It may react sooner. The adsorbate's atoms vibrate harmonically on a rigid slab, with imaginary modes and those under 50 cm⁻¹ raised to that, which understates the entropy of what is loosely bound.", "°C": [200, 300, 400], "rev-vdW-DF2_zero_point_change_on_adsorbing_eV": -0.11, "free_energy_of_adsorption_at_10_Pa_eV": {"rev-vdW-DF2": [-0.59, -0.31, -0.03], "r²SCAN+rVV10": [-0.57, -0.29, -0.02], "optB88-vdW": [-0.7, -0.42, -0.15]}, "log10_rate_constant_per_s": {"rev-vdW-DF2": [-2.5, 1.0, 3.5], "r²SCAN+rVV10": [-2.3, 1.2, 3.6], "optB88-vdW": [-3.7, 0.0, 2.6], "range": [1.4, 1.2, 1.0]}, "unbound_at_this_structure_or_too_weakly_bound_for_a_rate_in": ["RPBE"]}, "in_rev-vdW-DF2": {"bonded": "Cl to 1 Sc (×2); C to 1 Sc (×4); H to 1 Sc; C to 2 Sc", "bonds_to_the_slab_Å": {"Cl3–Sc(s)": [2.72], "Cl4–Sc(s)": [2.83], "C5–Sc(s)": [2.44], "H6–Sc(s)": [2.2], "C7–Sc(s)": [2.46], "C9–Sc(s)": [2.61], "C11–Sc(s)": [2.61], "C13–Sc(s)": [2.42, 2.77]}, "own_bonds_Å": {"Cl1–Si2": 2.06, "Si2–Cl3": 2.15, "Si2–Cl4": 2.15, "Si2–C5": 1.88, "C5–H6": 1.2, "C5–C7": 1.49, "C7–C9": 1.42, "C9–C11": 1.4, "C5–C13": 1.51, "C11–C13": 1.45}, "bader_charge_e": -1.19, "bader_charges_e": {"Cl1": -0.72, "Si2": 2.58, "Cl3": -0.77, "Cl4": -0.78, "C5": -0.75, "C7": -0.21, "C9": -0.1, "C11": -0.12, "C13": -0.3}, "work_function_eV": {"clean": 2.93, "with_it": 3.23}, "d_band_centre_of_the_bonded_atoms_when_clean_eV": 1.38, "largest_move_of_a_slab_atom_Å": 0.43, "wavenumbers_cm-1": "39 46 57 78 82 94 102 121 143 149 188 214 244 253 299 445 450 519 546 613 663 702 724 806 822 849 935 975 1010 1054 1070 1107 1208 1235 1297 1378 1419 1754 2917 3113 3132 3141", "poses_and_their_eV_above_it_on_the_structures_mesh": [["Cl to 1 Sc (×2); C to 1 Sc (×4); H to 1 Sc; C to 2 Sc", 0.0], ["Cl to 1 Sc; C to 2 Sc; C to 1 Sc (×3)", 0.17], ["Cl to 1 Sc (×2); C to 2 Sc; C to 1 Sc (×3)", 0.19]], "structure_Å": "Cl1 0.00 0.00 5.46; Si2 0.10 -0.15 3.40; Cl3 2.14 -0.23 2.73; Cl4 -0.74 -2.04 2.83; C5 -0.67 1.24 2.40; H6 -0.11 0.90 1.39; C7 -0.35 2.67 2.71; H8 0.65 3.03 2.95; C9 -1.56 3.38 2.85; H10 -1.64 4.44 3.09; C11 -2.64 2.54 2.57; H12 -3.69 2.82 2.61; C13 -2.16 1.23 2.19; H14 -2.75 0.31 2.40; Sc(s) 1.86 -0.05 0.04; Sc(s) -0.64 -2.71 0.08; Sc(s) -1.19 2.54 0.40; Sc(s) -3.48 0.03 0.06"}, "doubts": ["Some of these results are doubtful; see the notes after them."], "notes_on_the_results": {"doubts": ["In DFT 2 of its 5 starts didn't stay whole, and the lowest of those became cyclo[CH(SiCl2)CHCHCHCH]* + Cl*, so this minimum may be a high and short-lived one, whose energy is no guide to how strongly the face binds it."]}, "run_times": ["a search for a fragment's poses with the learned potential PET-MAD (78 atoms): 709 s on 16 vCPUs (Intel Xeon).", "relaxations with a learned potential, and not DFT (78 atoms): 35 s on one shared H100.", "rev-vdW-DF2 relaxation of a slab, 6 runs (64 to 78 atoms): 66 to 737 s each on 16 vCPUs (AMD EPYC, Intel Xeon).", "rev-vdW-DF2 single point on a slab, with a search for lower electronic states, 3 runs (64 to 78 atoms): 44 to 678 s each on 16 vCPUs (Intel Xeon).", "r²SCAN+rVV10 single point on a slab, with a search for lower electronic states, 2 runs (64 to 78 atoms): 263 to 309 s each on 16 vCPUs (AMD EPYC, Intel Xeon).", "optB88-vdW single point on a slab, with a search for lower electronic states, 2 runs (64 to 78 atoms): 57 to 63 s each on 16 vCPUs (AMD EPYC, Intel Xeon).", "RPBE single point on a slab, with a search for lower electronic states, 2 runs (64 to 78 atoms): 38 to 67 s each on 16 vCPUs (AMD EPYC, Intel Xeon).", "rev-vdW-DF2 force constants of an adsorbate by finite differences in the DFT code, 3 runs (78 atoms): 420 to 771 s each on 16 vCPUs (AMD EPYC, Intel Xeon)."]}